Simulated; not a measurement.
{"formula": "Ba2Pd4SnGe3", "space_group": "P-4m2", "property": "electric field gradients and quadrupole couplings", "method": {"name": "r²SCAN", "program": "our DFT code", "known_error": "In our tests on 74 crystals, 83 quadrupole couplings of various elements lay typically 10% from the measured ones, and within 25% four times in five, though small ones can be far off."}, "notes": ["The gradients are for atoms at rest. Vzz is the tensor's principal value of largest size. A coupling is the size of eQVzz/h, for the isotope's tabulated quadrupole moment Q (Stone, IAEA, INDC(NDS)-0833, 2021). A site's number counts its element's sites in the structure's order.", "Spin–orbit coupling is left out, which can move the gradients at and beside Sn. In our tests it moved some heavy elements' by next to nothing, and Bi's in Bi₂Se₃ by over half."], "caution": "Some of these results are doubtful; see the notes after them.", "values": {"sites": {"Ba": {"Vzz_1e21_V_per_m2": 1.36, "asymmetry": 0.86, "Vzz_axis": "along c (towards a neighbouring Ge)", "isotope": "137Ba", "quadrupole_coupling_size_MHz": 7.77, "highest_NQR_line_MHz": 4.33}, "Pd1": {"Vzz_1e21_V_per_m2": 7.28, "asymmetry": 0.0, "isotope": "105Pd", "quadrupole_coupling_size_MHz": 116, "highest_NQR_line_MHz": 34.9}, "Pd2": {"Vzz_1e21_V_per_m2": 7.2, "asymmetry": 0.0, "isotope": "105Pd", "quadrupole_coupling_size_MHz": 115, "highest_NQR_line_MHz": 34.5}, "Pd3": {"Vzz_1e21_V_per_m2": -2.62, "asymmetry": 0.45, "isotope": "105Pd", "quadrupole_coupling_size_MHz": 41.8, "highest_NQR_line_MHz": 12.1}, "Sn": {"Vzz_1e21_V_per_m2": -17.3, "asymmetry": 0.0}, "Ge1": {"Vzz_1e21_V_per_m2": -10.0, "asymmetry": 0.0, "isotope": "73Ge", "quadrupole_coupling_size_MHz": 47.4, "highest_NQR_line_MHz": 7.9}, "Ge2": {"Vzz_1e21_V_per_m2": -1.79, "asymmetry": 0.05, "isotope": "73Ge", "quadrupole_coupling_size_MHz": 8.47, "highest_NQR_line_MHz": 1.41}}}, "structure": {"cell": {"a": 4.561, "c": 10.518}, "sites": [["Ba", "2g", 0, 0.5, 0.2455], ["Pd", "1a", 0, 0, 0], ["Pd", "1b", 0.5, 0.5, 0], ["Pd", "2g", 0, 0.5, 0.6373], ["Sn", "1c", 0.5, 0.5, 0.5], ["Ge", "1d", 0, 0, 0.5], ["Ge", "2g", 0, 0.5, 0.8884]], "relaxed_in": "r²SCAN", "starting_structure": "a calculated one from the Alexandria database"}, "ground_state": {"method": "r²SCAN", "program": "our DFT code", "energy_above_hull_meV_per_atom": 44, "magnetic_order": "none"}, "notes_on_the_results": {"notes": ["At Ba, a coarser mesh of k-points changes the gradient by 8%.", "The gradient at Pd1, Pd2 and Pd3 is what is left of large parts that cancel. In our repeats of gradients over 0.3 × 10²¹ V/m² that passed our other checks, our DFT code's and VASP's sizes differed by over a quarter at 3 of 36 sites of Pd and 12 of 55 of Pt.", "At Pd1, Pd2, Pd3, Sn, Ge1 and Ge2, a coarser mesh of k-points may change the gradient by up to a quarter, or by 0.04 × 10²¹ V/m² where it is small.", "Where the asymmetry is near 1, Vzz's sign and axis say little."]}, "run_times": {"this_property": ["Our DFT code, r²SCAN single point with electric field gradients (10 atoms, 1,800 k-points): 32 s on 16 vCPUs (AMD EPYC).", "Our DFT code, r²SCAN single point with electric field gradients (10 atoms, 800 k-points): 53 s on 4 vCPUs (AMD EPYC).", "Together these used 12 vCPU-minutes."]}}